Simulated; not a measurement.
{"series": "on bare Co(0001): MoO₂Cl₂ loses one Cl after another, the first as it arrives from the gas", "what_changes": "the number of ligands already lost", "about": "These values are gathered from the members' own records, and the series may have further members that aren't given here. A pair of members is compared in the methods that have both. The methods disagree on it if two put it in opposite orders, each by more than any stated margin, and it's otherwise too close to tell if one is within that margin. Signs are counted likewise. A percentage is null where the mean size is within the margin. Agreement between methods doesn't show that they're right.", "quantities": [{"quantity": "the reaction energy, in eV", "methods_and_checks": [{"for": ["0"], "about": "Plane-wave PAW DFT on slabs in the DFT code, with no zero-point terms. A learned potential proposed the structures, r²SCAN+rVV10 converged them, and any other method is a single point on those. This sort of step missed our check against measurements. Against 10 barriers from the gas to the dissociation of H₂, CH₄ and NH₃ on elemental metals, derived from experiments, r²SCAN+rVV10 was off by 0.34 eV on average (55% of their mean size), and too low in 9. Of 24 differences over 0.3 eV between those cases, r²SCAN+rVV10 had the right sign in 24, and was off by 0.26 eV (35%) on average. Most of the references are for a rigid face, where ours relaxes. That of H₂ on Ru is on the way in from the gas, where ours is a later saddle. No precursor was checked. The methods' agreement is therefore also counted without them."}, {"for": ["1"], "about": "Plane-wave PAW DFT on slabs in the DFT code, with no zero-point terms. A learned potential proposed the structures, r²SCAN+rVV10 converged them, and any other method is a single point on those. This sort of step hasn't been checked against measurements. Where 17 of our saddles' energies from the gas were set against experiments, mostly for small molecules on silicon and metals, r²SCAN+rVV10 was off by 0.38 eV on average (70% of their mean size), and too low in 16. On the same structures the error was 0.30 eV (55%) in rev-vdW-DF2, 0.28 eV (51%) in RPBE. The methods' agreement is therefore also counted without them."}], "members": [{"member": "0", "r²SCAN+rVV10": -3.23, "rev-vdW-DF2": -2.7, "RPBE": -1.0}, {"member": "1", "r²SCAN+rVV10": 0.51, "rev-vdW-DF2": 0.62, "RPBE": 0.76}], "agreement": {"margin": 0.03, "rev-vdW-DF2 against r²SCAN+rVV10": {"on_each_member's_sign": {"agree": 2, "disagree": 0}, "on_each_pair's_order": {"agree": 1, "disagree": 0}, "mean_difference": 0.32, "mean_absolute_difference_as_percent_of_the_mean_size": 17.1, "mean_absolute_difference_in_changes_between_members_as_percent_of_their_mean_size": 11.2}, "RPBE against r²SCAN+rVV10": {"on_each_member's_sign": {"agree": 2, "disagree": 0}, "on_each_pair's_order": {"agree": 1, "disagree": 0}, "mean_difference": 1.24, "mean_absolute_difference_as_percent_of_the_mean_size": 66.3, "mean_absolute_difference_in_changes_between_members_as_percent_of_their_mean_size": 52.9}}}]}